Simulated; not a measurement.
{"formula": "Pt5TlSi", "space_group": "P4/mmm", "property": "optical response and colour of a metal", "method": {"name": "r²SCAN", "program": "dft", "known_error": "In our tests on 21 metals, its reflectance near 633 nm missed the measured one by 4 percentage points in the median, but by 19 to 28 in copper, TiN and AuAl₂, and in an earlier test by 38 in VN."}, "notes": ["The spectrum is that of independent particles, without local fields or spin–orbit coupling. The free electrons' damping isn't calculated, but taken as 0.1 eV. The transitions between bands are smeared by 0.1 eV, and their lifetimes, which would smooth peaks and dips, are left out.", "A reflectance is a flat surface's at normal incidence, and the colour is that of its mirror reflection in daylight. They and ε are means over polarisations. The film is free-standing and has that mean ε, and the sunlight is AM1.5G. The sphere is far smaller than the wavelength, and a value for a range is a mean over photon energy. The dip is the lowest clear local minimum from 390 to 750 nm, and its place is only rough.", "The lowest plasmon is taken as the first energy at which ε₁ rises through zero with an ε₂ under 2, or under 5 if that zero is sharp."], "values": {"unscreened_plasma_energy_of_free_electrons_eV": 4.6, "least_unscreened_plasma_energy_over_polarisations_eV": 3.98, "polarisation_of_plasmon_and_onset": "across c", "lowest_plasmon_eV": null, "interband_onset_eV": null, "reflectance_percent": {"450 nm": 59, "550 nm": 59, "633 nm": 59, "650 nm": 59}, "permittivity_at_633_nm": {"ε1": -0.09, "ε2": 27}, "dip_in_reflectance": {"wavelength_nm": 720, "reflectance_percent": 57}, "interband_ε2": {"0.5 eV": 46, "0.75 eV": 28, "1 eV": 42, "1.25 eV": 43, "1.5 eV": 28, "2 eV": 27, "3 eV": 13, "5 eV": 7.7}, "plasmonic_quality_−ε1/ε2_at_633_nm": 0.0, "colour_CIELAB": {"L*": 82, "a*": -1, "b*": 1, "C*": 1}, "sunlight_absorbed_by_an_opaque_piece_percent": 38, "daylight_through_a_10_nm_film_percent": 17, "width_of_hyperbolic_range_eV": 0.0, "absorption_of_a_small_sphere_in_water_um2_per_um3": {"400 to 700 nm": 13, "700 to 1350 nm": 4.2}, "mean_interband_ε2_from_800_to_2500_nm": 37}, "structure": {"cell": {"a": 3.969, "c": 7.221}, "sites": [["Pt", "1a", 0, 0, 0], ["Pt", "4i", 0, 0.5, 0.3019], ["Tl", "1c", 0.5, 0.5, 0], ["Si", "1b", 0, 0, 0.5]], "relaxed_in": "r²SCAN", "starting_structure": "a calculated one from the Materials Project"}, "ground_state": {"method": "r²SCAN", "program": "dft", "energy_above_hull_meV_per_atom": 20, "magnetic_order": "none"}, "notes_on_the_results": {"notes": ["The DFT code found the electrons' ground state again for the spectrum, with its own PAW datasets, at the structure that an earlier build had relaxed. The spectrum's ε₁ includes, at each photon energy, the part from the empty bands above those that are summed, and from the atoms' cores where their datasets allow that.", "The free electrons' plasma energy is 4.60 eV (4.9 across c and 4.0 along c). The plasmon is given for light polarised across c, where the crystal conducts best. That polarisation's ε₁ first rises through zero at 0.87 eV, but with an ε₂ of 29 that is too damped to count as a plasmon. That polarisation has no plasmon up to 24 eV.", "Up to 8 eV, the mean ε₂ of the transitions between bands has a local peak of 58 at 1.1 eV. For light polarised across c, the ε₂ of the transitions between bands is already over 1 at 0.3 eV, the lowest energy that is looked at, so no onset is given.", "At 633 nm, by axis, ε is 2.9 + 29i across c and −6.0 + 24i along c. Depending on the polarisation, it reflects 58% across c and 62% along c, a contrast of 4 points.", "The absorption of a small sphere of it in water has no strong, clear peak between 0.5 and 5 eV, but rises to 59 μm² per μm³ by 5 eV. The sphere's plasmon needs ε₁ near −3.5 and a small ε₂.", "From 6.31 eV to 7.50 eV, ε₁ is negative for one polarisation and positive for another, and that is the widest of several such stretches. But to count as hyperbolic it has to be larger in size than ε₂ in both, and no such range is 0.05 eV wide. Within that stretch it comes nearest at 6.84 eV, where ε is −0.63 + 5.9i across c and 1.6 + 6.0i along c."]}, "run_times": {"this_property": ["r²SCAN single point with independent-particle optics (7 atoms, 512 k-points, 61 empty bands, k·p interpolation between the k-points): 46 s on 16 vCPUs (Intel Xeon)."]}}